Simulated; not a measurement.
{"formula": "SrRhTeO6", "space_group": "P312", "property": "magnetic ordering temperature, exchange couplings and magnons", "method": {"name": "r²SCAN fit to collinear orders' energies, with a classical Monte Carlo", "program": "The DFT code and UppASD 6.0.2", "known_error": "On insulators in our tests, it came within a quarter of the measured ordering temperature for 8 of 17, and was mostly too high."}, "notes": ["These values belong to the calculated collinear order, which may well not be the real one, and another order would have others.", "The couplings are from the energies of collinear orders, with the relaxed crystal held. 16 runs were made, in cells of up to 36 atoms. The k-meshes have 36 to 80 points. The order's distortion, which is averaged out of the structure, is left out of these runs too. It lowers the calculated order, so the model can understate that order's stability and its ordering temperature.", "The Curie–Weiss temperature is much rougher than an ordering temperature, and can have the wrong sign where couplings compete.", "With the same couplings, quantum spins S would have mean-field and Curie–Weiss temperatures (S + 1)/S times as large as these classical ones.", "The values leave out spin–orbit coupling.", "The remaining notes are on the crystal's structure and ground state.", "The magnetic orders were compared without spin–orbit coupling, which is strong on Rh, and can change which is lowest.", "r²SCAN can choose the wrong magnetic order, or give one to a crystal that really has none."], "caution": "Some of these results are doubtful; see the notes after them.", "values": {"curie_temperature_K": null}, "structure": {"cell": {"a": 5.209, "c": 5.4}, "sites": [["Sr", "1a", 0, 0, 0], ["Rh", "1d", "1/3", "2/3", 0.5], ["Te", "1f", "2/3", "1/3", 0.5], ["O", "6l", 0.3778, 0.0073, 0.7012]], "relaxed_in": "r²SCAN", "starting_structure": "a calculated one, made by putting other elements into a structure from the Materials Project or the Crystallography Open Database and relaxing it with the learned potential PET-OMat"}, "ground_state": {"method": "r²SCAN", "program": "dft", "energy_above_hull_meV_per_atom": 9, "magnetic_order": "ferromagnetic", "kind_of_order_is_decided_in_this_method": false}, "notes_on_the_results": {"notes": ["The fit is too poor for any of the figures below to be given as a value. Such a misfit comes from couplings of more than two spins, from orbitals that are filled differently in different orders, or from longer couplings than could be fitted.", "They are fitted to E = −Σ J e·e over pairs of unit vectors, so a positive J favours parallel spins. There are 5 couplings, out to 9.0 Å, which take in those of longer bonds. Of the couplings, 4 are too small to tell from none, and taken as none. The fit misses the energies by 1.1 meV per spin, where those energies span 11 meV per spin. The spins are Rh 1.0 μB, by the orders' net moments.", "The chief couplings in meV, each with the first atom's number of such neighbours: Rh–Rh +2.06 (6 at 9.02 Å).", "All of one atom's couplings add up to: Rh +12.4 meV.", "In the model this order is stable against every small turn, so no spiral, canting or other order lies lower.", "In a classical Monte Carlo (UppASD) it orders at 25 K, against 48 K in mean field. In one direction its order has next to no stiffness, since its layers or chains are hardly coupled or since couplings cancel, and a lone layer or chain of such spins never quite orders. So the Monte Carlo's figure is only an estimate: the temperature at which the order spreads across the finite sample that was simulated, or across one of its layers. Whether and where the real crystal orders would depend on its anisotropy and on quantum fluctuations, which are left out. The Curie–Weiss temperature is +48 K.", "Magnons, by UppASD's linear spin-wave theory without anisotropy: their band is 37 meV wide, and the long waves depend too much on distant couplings to be settled.", "The remaining notes are on the crystal's structure and ground state.", "The magnetic order is undecided, since the lowest states are too close to rank with confidence.", "A distortion to a lower symmetry strains the crystal by up to 1.4% and shifts atoms by up to 0.05 Å, which is averaged out in the structure that is given.", "Without a U, the gap in r²SCAN of a compound with moments on an open d shell can be several times too narrow."]}, "run_times": {"this_property": ["r²SCAN single point, 14 runs (spin-polarised): from 15 s (18 atoms, 72 k-points) to 63 s (36 atoms, 36 k-points) on 16 vCPUs (AMD EPYC), summing to 8.3 min.", "r²SCAN single point, 2 runs (18 atoms, 75 k-points, spin-polarised): 20 to 21 s each on 4 vCPUs (AMD EPYC).", "UppASD, classical Heisenberg Monte Carlo temperature scan with the model's ground state and spin waves (1 spin and 3 couplings per cell, supercells of some thousands of spins): 36 s on 16 vCPUs (AMD EPYC).", "Together these used 2.4 vCPU-hours."]}}